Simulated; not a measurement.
{"formula": "Sr2ZnGa4Ge3", "space_group": "P-4m2", "property": "plasma frequency and Fermi velocity", "method": {"name": "r²SCAN", "program": "The DFT code and BoltzTraP2 26.3.1", "known_error": "In our tests on 28 metals, its plasma frequencies missed the measured ones by 13% in the median and were mostly too high, most of all in the magnets Fe and FeSn, at 1.7 and 2.6 times the measured."}, "notes": ["BoltzTraP2 interpolated the bands from 600 irreducible k-points. The sums over the Fermi surface are at 300 K, without spin–orbit coupling. The plasma frequency is Drude's, unscreened. All electrons are taken to have one mean free path λ, which isn't calculated. Correlations that make electrons heavier are left out."], "values": {"plasma_frequency_eV": 5.18, "rms_fermi_velocity_1e5_m_per_s": 9.99, "resistivity_times_mean_free_path_1e-16_ohm_m2": 19.7, "lowest_plasma_frequency_eV": 1.24, "highest_plasma_frequency_eV": 6.29, "resistivity_times_mean_free_path_along_best_axis_1e-16_ohm_m2": 13.6, "resistivity_times_mean_free_path_along_worst_axis_1e-16_ohm_m2": 191}, "structure": {"cell": {"a": 4.607, "c": 10.081}, "sites": [["Sr", "2g", 0, 0.5, 0.2429], ["Zn", "1a", 0, 0, 0], ["Ga", "1c", 0.5, 0.5, 0.5], ["Ga", "1d", 0, 0, 0.5], ["Ga", "2g", 0, 0.5, 0.8758], ["Ge", "1b", 0.5, 0.5, 0], ["Ge", "2g", 0, 0.5, 0.6241]], "relaxed_in": "r²SCAN", "starting_structure": "a calculated one from the Alexandria database"}, "ground_state": {"method": "r²SCAN", "program": "dft", "energy_above_hull_meV_per_atom": 74, "magnetic_order": "none"}, "notes_on_the_results": {"notes": ["The plasma frequency is 6.29 eV in the ab plane and 1.24 along c, with a root mean square of 5.18. On their own k-mesh, these sums have 0.22 states per eV and atom at the Fermi level.", "The resistivity times λ is 13.6 × 10⁻¹⁶ Ω m² in the ab plane and 191 along c, with a harmonic mean of 19.7."]}, "run_times": {"this_property": ["r²SCAN single point with band energies (10 atoms, 196 k-points, bands at 50 k-points): 23 s on 4 vCPUs (AMD EPYC).", "r²SCAN single point with band energies, 6 runs (10 atoms, 196 k-points): from 15 s (bands at 105 k-points) to 36 s (bands at 320 k-points) on 16 vCPUs (AMD EPYC), summing to 2.5 min.", "BoltzTraP2, band interpolation and Boltzmann transport, 4 runs (10 atoms): from 6 s (4 bands, 105 irreducible k-points) to 7 s (3 bands, 600 irreducible k-points) on 4 vCPUs (AMD EPYC), summing to 26 s.", "Together these used 43 vCPU-minutes."]}}